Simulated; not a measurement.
{"formula": "KTl3Be2F8", "space_group": "P-3m1", "property": "band gap", "method": {"name": "HSE06, without phonons or spin–orbit coupling, but for the values that name the coupling", "program": "dft", "known_error": "In our tests on ten halides of Tl or Pb, HSE06 without spin–orbit coupling missed the measured gap by 0.3 eV on average, either way."}, "notes": ["HSE06's band edges were sought on its k-mesh, at points where the ground state's bands lie at or near their edges, and where its own levels pointed to a narrower gap. So a place that symmetry doesn't fix is usually taken from those bands, and is only rough.", "The change that spin–orbit coupling makes to the gap is from HSE06 made self-consistent with it.", "In our tests on five halides of Tl or Pb, HSE06's gap with the coupling was 0.4 to 1.0 eV narrower than the measured one.", "Coordinates of k are in the reciprocal axes of the conventional cell."], "structure": {"cell": {"a": 5.819, "c": 7.861}, "sites": [["K", "1a", 0, 0, 0], ["Tl", "1b", 0, 0, 0.5], ["Tl", "2d", "1/3", "2/3", 0.1976], ["Be", "2d", "1/3", "2/3", 0.706], ["F", "2d", "1/3", "2/3", 0.5096], ["F", "6i", 0.1883, 0.8117, 0.7748]], "relaxed_in": "r²SCAN", "starting_structure": "a calculated one, made by putting other elements into a structure from the Materials Project or the Crystallography Open Database and relaxing it with the learned potential PET-OMat"}, "values": {"band_gap_eV": 5.66, "gap_type": "indirect", "valence_top_at": "near k = (0.31, 0.31, 0.5)", "conduction_bottom_at": "L", "least_direct_gap_eV": 5.72, "least_direct_gap_at": "L", "band_gap_with_spin_orbit_eV": 5.46, "least_direct_gap_with_spin_orbit_eV": 5.52}, "ground_state": {"method": "r²SCAN", "program": "dft", "energy_above_hull_meV_per_atom": 14, "band_gap_eV": 4.95, "band_gap_with_spin_orbit_eV": 4.73, "magnetic_order": "none"}, "run_times": {"this_property": ["HSE06 single point with band energies, 2 runs (14 atoms): 8 s (36 k-points, bands at 3 k-points) and 11 s (18 k-points, bands at 2 k-points) on 16 vCPUs.", "HSE06+SOC single point with band energies (14 atoms, 18 k-points, bands at 2 k-points): 50 s on 16 vCPUs (AMD EPYC).", "Together these used 18 vCPU-minutes."]}}